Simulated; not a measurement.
{"material": "amorphous SiO₂/largely crystalline HfO₂ with an oxide layer of 75% Tb and 25% Ti", "family": "dipole layers between amorphous silica and largely crystalline hafnia", "design": {"dopant": "Ti", "codopant": "Tb", "share": 75}, "added_cations_1e14_per_cm2": {"Tb": 5.44, "Ti": 1.81}, "method": "Learned potentials made this structure. NEP89 quenched the two films, and PET-MAD relaxed them, and then, with every mass set to 25 u, melted the middle of the stack at 5000 K, held it at 3200 K for 4.5 ps, cooled it to 1400 K in 9 ps and then to 100 K, and relaxed it. r²SCAN in our DFT code at 500 eV (PAW, Γ point, dipole correction) then relaxed it for up to 12 steps, towards 0.12 eV/Å. Atoms tagged 0 stayed where the potentials put them, and those tagged 2 moved as one body. The undoped stacks' and crystalline oxides' values were calculated beforehand in our DFT code, with the same PAW files. A threshold shift is the vacuum step of a blank, which is the same stack with a layer of HfO₂, less this stack's. The learned potential is poor for open 4f shells, so it melted Y in place of Tb, and only the DFT relaxation tells the two apart. There Tb is trivalent, with its 4f electrons held in the core, so their levels are left out of the gap.", "check_against_measurements": "This method missed its check: for six elements, differences between mean shifts were 0.32 V off, where 0.25 was allowed and predicting no change gives 0.44. That supports a large change's direction, and not its size. The other quantities are unchecked. No measured shift was compared for Tb. Measured with Ti alone, in other stacks: about +0.25 V for 1 nm of its oxide (Maeng et al., Applied Physics Letters 96, 082905, 2010).", "limits": "There is no silicon channel, gate metal or fixed charge, and the layer was put at the interface by hand. The potentials have no explicit long-range electrostatics. PET-MAD's energies favour large dipoles more than r²SCAN's do, so it probably exaggerates differences between layers. The slab's free faces can set its gap. The melt's height is fixed by an assumed volume for each oxide, which the added thickness mostly repeats.", "note": "This is one small glass. Its step scatters from glass to glass by 0.6 to 1.2 V, depending on the layer, so only the mean of many is a prediction. A state's shares are as our DFT code divides it among the atoms, and another division would give other shares.", "caution": "Some of these results are doubtful; see the notes after them.", "zero_of_the_shifts": "The blank only adds HfO₂ to HfO₂, which should shift nothing, yet its vacuum step lies 0.26 ± 0.05 V from that of the stack with no layer, for an unknown cause. So the zero of these shifts is unsure by about that much, and those from the blank were mostly more negative than the measured ones. This layer's mean shift is negative from the blank and positive from the stack with no layer, so the calculation doesn't show which way it moves a threshold.", "threshold_shift_of_all_cells_V": {"mean": -0.257, "standard_error": 0.068, "cells": 128, "mean_from_the_stack_with_no_layer": 0.008}, "r2SCAN": {"vacuum_step_hafnia_less_silica_eV": -1.377, "slab_gap_eV": 3.206, "highest_filled_state_shares": {"O": 0.95, "Si": 0.0, "Hf": 0.01, "Ti": 0.0, "Tb": 0.04}, "lowest_empty_state_shares": {"O": 0.2, "Si": 0.01, "Hf": 0.0, "Ti": 0.77, "Tb": 0.01}, "threshold_shift_V": -0.268, "largest_force_left_eV_per_angstrom": 0.099, "dopants": {"Tb": {"effective_coordination_number": 4.8, "oxygen_bond_angstrom": 2.237, "share_of_its_oxygens_on_Si": 0.23, "share_of_its_oxygens_on_Hf": 0.64}, "Ti": {"effective_coordination_number": 4.29, "oxygen_bond_angstrom": 1.847, "share_of_its_oxygens_on_Si": 0.67, "share_of_its_oxygens_on_Hf": 0.22}}, "Si_O_Si_bridges": 42, "oxygens_on_one_Si": 12, "O_O_bonds": 0}, "structure_from_the_learned_potentials": {"cell_angstrom": [10.5, 10.5, 29.0], "elements": "O O O O O O Si Si Si O O O Si O Si Si Si Si O O O O O Si O O O Si O O Si O O O Si O O O Si O O Si O O O O O Si Si O Si O O O O O Si O O Si O Si O Si Si Si O O Si O O O O Hf Hf O Hf Hf O O Hf O O O Hf O O O O O O O Hf O Hf O O O O O Hf Hf O O O Hf Hf Hf O Hf O Hf O O O Hf O Hf O O O O O Hf O O O O O Hf O O Hf O Hf O O O Hf O O Hf Hf O Ti Tb O O O O O O O O Tb Tb O Tb O O Tb O O Tb Ti", "tags": "110011000000110100011000011101011011011011000001000010111000010101010111122221121222212121222121212221222112111121121212212111122212111111112212111111111111111111111", "positions_angstrom": [[9.936, 1.755, 15.818], [4.785, 6.231, 13.25], [2.245, 6.961, 6.067], [9.739, 0.756, 5.281], [9.719, 1.938, 10.216], [7.521, 0.083, 10.038], [4.377, 3.445, 6.849], [8.325, 4.834, 6.629], [2.793, 5.748, 6.996], [3.972, 4.904, 6.216], [1.731, 2.239, 8.919], [9.006, 8.667, 5.608], [4.115, 9.167, 11.438], [2.522, 9.307, 11.736], [6.05, 4.673, 8.857], [8.462, 1.121, 10.947], [5.438, 9.182, 6.685], [8.047, 7.608, 6.406], [8.058, 1.578, 7.052], [2.994, 4.252, 13.128], [3.28, 4.18, 17.739], [2.16, 9.079, 7.818], [0.265, 2.458, 6.857], [9.608, 6.411, 8.64], [4.755, 3.789, 8.409], [6.96, 3.96, 9.976], [4.188, 7.949, 10.411], [1.141, 8.522, 11.31], [3.973, 8.956, 6.01], [0.751, 4.201, 10.436], [6.451, 1.424, 6.929], [7.344, 2.112, 11.695], [1.958, 0.873, 16.426], [10.213, 9.863, 7.488], [0.297, 5.623, 11.15], [3.616, 5.489, 10.88], [1.187, 9.284, 5.41], [5.65, 6.126, 9.395], [4.197, 5.019, 12.315], [9.506, 5.06, 7.742], [9.513, 6.081, 10.218], [0.863, 1.265, 15.304], [5.422, 9.258, 8.328], [1.712, 4.614, 7.468], [3.032, 2.526, 6.735], [6.487, 8.022, 6.279], [5.645, 2.652, 6.217], [4.12, 6.522, 9.724], [9.346, 2.083, 6.191], [3.34, 6.514, 8.308], [2.411, 8.58, 6.282], [6.914, 4.845, 7.476], [3.073, 7.928, 14.522], [8.411, 7.38, 8.014], [0.596, 9.352, 10.001], [9.14, 0.345, 12.191], [0.77, 2.573, 10.252], [0.404, 7.352, 8.411], [8.251, 6.157, 5.692], [1.647, 2.975, 7.49], [6.047, 0.08, 6.126], [4.562, 7.712, 14.024], [5.942, 1.275, 8.462], [6.883, 3.709, 11.581], [10.173, 9.781, 5.867], [5.98, 10.441, 9.392], [8.738, 3.546, 5.708], [4.954, 10.368, 10.685], [0.667, 8.96, 8.432], [5.292, 3.856, 12.018], [1.617, 1.954, 11.499], [5.695, 7.774, 15.224], [6.606, 8.424, 17.705], [1.995, 4.37, 22.187], [8.992, 4.364, 22.193], [0.243, 0.229, 21.895], [0.248, 6.954, 23.288], [7.093, 7.816, 19.643], [5.607, 9.33, 20.047], [7.246, 5.479, 21.908], [0.427, 3.06, 19.563], [7.246, 0.23, 21.902], [5.497, 5.81, 23.719], [0.227, 2.95, 21.704], [3.744, 1.701, 23.288], [0.793, 9.111, 17.744], [1.993, 0.561, 23.705], [3.964, 1.428, 13.364], [5.492, 2.998, 23.672], [5.641, 4.898, 16.292], [2.003, 8.254, 23.651], [3.762, 8.203, 21.7], [0.239, 1.702, 23.287], [5.118, 2.267, 18.365], [3.753, 6.956, 23.288], [7.462, 5.991, 18.684], [8.999, 8.251, 23.665], [9.629, 8.467, 15.137], [1.999, 5.814, 23.711], [1.986, 3.0, 23.654], [5.498, 9.616, 22.184], [1.927, 0.223, 18.353], [8.995, 0.556, 23.713], [3.748, 0.23, 21.893], [5.503, 8.252, 23.663], [7.191, 3.234, 19.505], [8.843, 1.488, 17.459], [5.498, 4.365, 22.196], [1.314, 6.19, 16.104], [5.604, 6.582, 17.28], [3.616, 7.038, 17.536], [7.713, 8.606, 15.804], [5.49, 0.555, 23.711], [9.05, 3.922, 20.052], [2.046, 6.988, 19.568], [7.242, 1.702, 23.295], [8.042, 3.41, 17.628], [8.994, 9.615, 22.186], [4.895, 8.891, 12.867], [9.001, 5.808, 23.717], [3.752, 2.951, 21.707], [2.275, 1.872, 19.457], [3.75, 5.478, 21.903], [3.754, 3.281, 19.484], [1.893, 9.499, 20.077], [5.495, 4.154, 20.118], [5.338, 0.748, 15.984], [8.986, 2.999, 23.671], [7.24, 2.949, 21.71], [1.996, 9.62, 22.18], [0.355, 4.149, 17.888], [0.244, 5.476, 21.902], [3.734, 8.162, 19.455], [1.979, 4.345, 20.044], [0.294, 8.163, 19.497], [8.913, 8.828, 19.9], [0.653, 10.452, 14.363], [10.423, 1.285, 18.658], [1.905, 5.681, 17.982], [6.37, 2.848, 14.686], [0.242, 8.201, 21.702], [7.25, 6.956, 23.294], [9.001, 5.312, 17.447], [7.252, 8.2, 21.705], [9.582, 9.692, 13.557], [0.676, 4.735, 14.593], [7.806, 6.589, 16.216], [7.939, 10.372, 16.827], [9.286, 4.645, 15.511], [3.703, 9.805, 18.21], [7.697, 4.656, 12.544], [5.261, 6.848, 19.41], [0.093, 5.384, 12.707], [0.047, 8.565, 12.51], [5.838, 0.115, 18.036], [7.276, 4.813, 14.645], [1.477, 2.541, 14.447], [4.764, 2.884, 16.242], [10.285, 6.587, 18.388], [1.334, 6.927, 10.997], [6.065, 0.86, 13.97], [7.673, 9.708, 14.078], [7.511, 1.339, 19.103], [1.323, 8.384, 15.665], [2.625, 2.411, 12.941]]}, "structure_after_r2SCAN": {"cell_angstrom": [10.5, 10.5, 29.0], "elements": "O O O O O O Si Si Si O O O Si O Si Si Si Si O O O O O Si O O O Si O O Si O O O Si O O O Si O O Si O O O O O Si Si O Si O O O O O Si O O Si O Si O Si Si Si O O Si O O O O Hf Hf O Hf Hf O O Hf O O O Hf O O O O O O O Hf O Hf O O O O O Hf Hf O O O Hf Hf Hf O Hf O Hf O O O Hf O Hf O O O O O Hf O O O O O Hf O O Hf O Hf O O O Hf O O Hf Hf O Ti Tb O O O O O O O O Tb Tb O Tb O O Tb O O Tb Ti", "tags": "110011000000110100011000011101011011011011000001000010111000010101010111122221121222212121222121212221222112111121121212212111122212111111112212111111111111111111111", "positions_angstrom": [[9.906, 1.6, 15.603], [4.855, 6.105, 13.1], [2.245, 6.961, 6.067], [9.739, 0.756, 5.281], [9.683, 1.887, 10.128], [7.544, -0.02, 9.957], [4.377, 3.445, 6.849], [8.325, 4.834, 6.629], [2.793, 5.748, 6.996], [3.972, 4.904, 6.216], [1.731, 2.239, 8.919], [9.006, 8.667, 5.608], [4.1, 9.136, 11.397], [2.511, 9.282, 11.695], [6.05, 4.673, 8.857], [8.472, 1.021, 10.867], [5.438, 9.182, 6.685], [8.047, 7.608, 6.406], [8.058, 1.578, 7.052], [3.04, 4.111, 13.057], [3.154, 3.948, 17.478], [2.16, 9.079, 7.818], [0.265, 2.458, 6.857], [9.608, 6.411, 8.64], [4.755, 3.789, 8.409], [6.991, 3.897, 9.896], [4.163, 7.913, 10.387], [1.155, 8.466, 11.254], [3.973, 8.956, 6.01], [0.703, 4.157, 10.409], [6.451, 1.424, 6.929], [7.313, 1.977, 11.579], [1.953, 0.775, 16.264], [10.213, 9.863, 7.488], [0.309, 5.606, 11.106], [3.593, 5.394, 10.814], [1.187, 9.284, 5.41], [5.656, 6.107, 9.43], [4.209, 4.891, 12.22], [9.506, 5.06, 7.742], [9.511, 6.087, 10.214], [0.848, 1.096, 15.136], [5.422, 9.258, 8.328], [1.712, 4.614, 7.468], [3.032, 2.526, 6.735], [6.487, 8.022, 6.279], [5.645, 2.652, 6.217], [4.109, 6.482, 9.718], [9.346, 2.083, 6.191], [3.34, 6.514, 8.308], [2.411, 8.58, 6.282], [6.914, 4.845, 7.476], [3.014, 7.683, 14.285], [8.411, 7.38, 8.014], [0.591, 9.35, 9.992], [9.146, 0.255, 12.112], [0.718, 2.535, 10.205], [0.404, 7.352, 8.411], [8.251, 6.157, 5.692], [1.647, 2.975, 7.49], [6.047, 0.08, 6.126], [4.534, 7.556, 13.878], [5.942, 1.275, 8.462], [6.902, 3.577, 11.478], [10.173, 9.781, 5.867], [5.988, 10.423, 9.372], [8.738, 3.546, 5.708], [4.974, 10.34, 10.682], [0.667, 8.96, 8.432], [5.314, 3.747, 11.903], [1.522, 1.849, 11.436], [5.618, 7.611, 15.102], [6.575, 8.21, 17.496], [1.898, 4.153, 21.928], [8.895, 4.147, 21.934], [0.146, 0.012, 21.637], [0.152, 6.737, 23.03], [7.006, 7.593, 19.411], [5.511, 9.109, 19.795], [7.149, 5.262, 21.65], [0.34, 2.846, 19.315], [7.149, 0.013, 21.644], [5.401, 5.593, 23.461], [0.131, 2.734, 21.446], [3.648, 1.484, 23.03], [0.695, 8.939, 17.513], [1.896, 0.344, 23.447], [3.934, 1.256, 13.198], [5.395, 2.781, 23.414], [5.484, 4.688, 16.074], [1.906, 8.037, 23.393], [3.665, 7.986, 21.441], [0.143, 1.485, 23.029], [4.992, 2.043, 18.085], [3.656, 6.739, 23.029], [7.346, 5.742, 18.461], [8.902, 8.034, 23.407], [9.568, 8.277, 14.983], [1.902, 5.597, 23.453], [1.89, 2.784, 23.396], [5.402, 9.399, 21.925], [1.848, 0.026, 18.146], [8.898, 0.339, 23.454], [3.651, 0.013, 21.635], [5.406, 8.035, 23.404], [7.093, 3.043, 19.243], [8.753, 1.294, 17.212], [5.401, 4.148, 21.937], [1.224, 6.004, 15.939], [5.534, 6.36, 17.064], [3.521, 6.826, 17.338], [7.648, 8.386, 15.607], [5.393, 0.338, 23.452], [8.959, 3.72, 19.779], [1.942, 6.797, 19.359], [7.146, 1.485, 23.036], [7.938, 3.202, 17.357], [8.897, 9.398, 21.927], [4.888, 8.806, 12.806], [8.904, 5.591, 23.458], [3.656, 2.734, 21.448], [2.171, 1.668, 19.254], [3.653, 5.261, 21.645], [3.658, 3.057, 19.216], [1.799, 9.298, 19.835], [5.386, 3.934, 19.858], [5.246, 0.494, 15.724], [8.889, 2.782, 23.412], [7.144, 2.732, 21.451], [1.9, 9.403, 21.921], [0.266, 3.939, 17.647], [0.148, 5.26, 21.644], [3.643, 7.949, 19.208], [1.888, 4.15, 19.781], [0.193, 7.972, 19.254], [8.818, 8.64, 19.664], [0.633, 10.256, 14.245], [10.328, 1.085, 18.411], [1.826, 5.473, 17.802], [6.324, 2.613, 14.518], [0.146, 7.984, 21.444], [7.154, 6.739, 23.036], [8.918, 5.094, 17.253], [7.155, 7.983, 21.446], [9.531, 9.523, 13.444], [0.63, 4.51, 14.484], [7.704, 6.364, 16.025], [7.858, 10.193, 16.559], [9.212, 4.456, 15.333], [3.606, 9.59, 17.962], [7.761, 4.493, 12.423], [5.177, 6.642, 19.179], [0.131, 5.388, 12.663], [0.03, 8.422, 12.416], [5.758, -0.102, 17.786], [7.192, 4.597, 14.497], [1.493, 2.354, 14.283], [4.603, 2.631, 15.948], [10.182, 6.384, 18.188], [1.379, 6.883, 10.905], [6.041, 0.626, 13.735], [7.627, 9.45, 13.866], [7.417, 1.154, 18.844], [1.272, 8.169, 15.467], [2.634, 2.288, 12.79]]}, "notes_on_the_results": {"known_limit": "Where our DFT code holds a lanthanide's 4f shell in the core, it uses pslibrary's PAW files with an added f projector. That projector was set by agreement with VASP, so a repeat in VASP isn't wholly independent. "}, "run_times": ["melt and quench of 2 cells with the learned potential PET-MAD, 64 runs (165 atoms): 2,053 to 5,616 s each on 4 vCPUs (AMD EPYC, Intel Xeon).", "r²SCAN relaxation in our DFT code, 128 runs (165 atoms): 130 to 933 s each on 16 vCPUs (AMD EPYC, Intel Xeon).", "HSE06 single point in our DFT code, 4 runs (165 atoms): 661 to 766 s each on 16 vCPUs (AMD EPYC)."]}